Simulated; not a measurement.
{"formula": "FeCo2Ge4", "space_group": "C2/m", "property": "magnetic ground state among collinear orders", "method": {"name": "r²SCAN", "program": "dft", "known_error": "On metals of V to Ni other than oxides and halides in our tests, it told rightly whether a magnet has a net moment or is an antiferromagnet in 82 of 96, made strong magnets' net moments 14% too large on average, and gave moments to 13 of 22 that have no magnetic order. Its competing phases and elements may have used one too. Put on one zero, their energies agreed within 0.13 meV per atom in nine of ten, but about one magnetic run in fifty ended in another state."}, "notes": ["The moments are spins alone, and a site's is that within a sphere whose radius is about 0.4 of its atom's shortest bond.", "r²SCAN puts the magnetic metals Cr, Fe and Co too low in energy beside many of their compounds, so one that has been made can seem unstable, most of all where that element is among its competing phases.", "Plain r²SCAN's moments in the antiferromagnetic metals that we tested were about right where the measured ones are large, but 1 to 2 μB too high where those are about 2 μB or less. Plain r²SCAN also gives moments, small or large, to many metals that have no magnetic order."], "caution": "Some of these results are doubtful; see the notes after them.", "structure": {"cell": {"a": 12.153, "b": 3.029, "c": 6.066, "beta": 114.82}, "sites": [["Fe", "2a", 0, 0, 0], ["Co", "4i", 0.2532, 0, 0.3059], ["Ge", "4i", 0.1508, 0, 0.8529], ["Ge", "4i", 0.4007, 0, 0.6874]], "relaxed_in": "r²SCAN", "starting_structure": "a calculated one from the Alexandria database"}, "values": {"magnetic_order": "antiferromagnetic", "kind_of_order_is_decided_in_this_method": true, "net_moment_μB_per_formula_unit": 0.0, "site_moments_μB": {"Co": [0.72, -0.72]}, "list_of_orders": [{"order": "the ground state's order (spins opposed in all of the Co–Co pairs at 2.78 Å, all at 3.98 Å and none at 5.47 Å)", "energy_meV_per_magnetic_atom": -9.8}, {"order": "spins opposed in all of the Co–Co pairs at 2.78 Å, all at 3.98 Å and all at 5.47 Å", "energy_meV_per_magnetic_atom": -9.4}, {"order": "spins opposed in none of the Co–Co pairs at 2.78 Å, none of the Co–Fe pairs at 2.84 Å, all of the Co–Co pairs at 3.98 Å and all at 5.47 Å (0.6 μB on Fe)", "energy_meV_per_magnetic_atom": -6.0}, {"order": "Co opposed to Fe (spins opposed in none of the Co–Co pairs at 2.78 Å, all of the Co–Fe pairs at 2.84 Å, none of the Co–Co pairs at 3.98 Å and none at 5.47 Å) (0.7 μB on Fe)", "energy_meV_per_magnetic_atom": -1.9}, {"order": "parallel spins (0.4 μB on Fe)", "energy_meV_per_magnetic_atom": 0}]}, "ground_state": {"method": "r²SCAN", "program": "dft", "energy_above_hull_meV_per_atom": 171}, "notes_on_the_results": {"notes": ["By their coarse meshes of k-points, the list's energies can be several meV off.", "Spins are opposed in all of the Co–Co pairs at 2.83 Å and in none at 3.03 Å. The spins form alternating (101) layers, 2.1 Å apart.", "This is the lowest state found from 19 collinear starts. The list's distances and energies, per Co, are from rougher runs with fewer k-points, on the structure relaxed from parallel spins. With the two compared states relaxed and with the full k-points, this state lies 19.2 meV per Co below parallel spins. The list leaves out further states, from −4.1 up."]}}